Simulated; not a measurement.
{"formula": "Zr3FeAl3Ge2", "space_group": "P-62m", "property": "magnetic ground state among collinear orders", "method": {"name": "r²SCAN", "program": "dft", "known_error": "On metals of V to Ni other than oxides and halides in our tests, it told rightly whether a magnet has a net moment or is an antiferromagnet in 82 of 96, made strong magnets' net moments 14% too large on average, and gave moments to 13 of 22 that have no magnetic order. Its competing phases and elements may have used any of our builds. Put on one zero, their energies agreed within 0.13 meV per atom in nine of ten, but about one magnetic run in fifty ended in another state."}, "notes": ["The moments are spins alone, and a site's is that within a sphere whose radius is about 0.4 of its atom's shortest bond.", "r²SCAN puts the magnetic metals Cr, Fe and Co too low in energy beside many of their compounds, so one that has been made can seem unstable, most of all where that element is among its competing phases.", "Plain r²SCAN's moments in the antiferromagnetic metals that we tested were about right where the measured ones are large, but 1 to 2 μB too high where those are about 2 μB or less. Plain r²SCAN also gives moments, small or large, to many metals that have no magnetic order."], "caution": "Some of these results are doubtful; see the notes after them.", "structure": {"cell": {"a": 6.686, "c": 3.955}, "sites": [["Zr", "3f", 0.3968, 0, 0], ["Fe", "1a", 0, 0, 0], ["Al", "3g", 0.7688, 0, 0.5], ["Ge", "2d", "1/3", "2/3", 0.5]], "relaxed_in": "r²SCAN", "starting_structure": "a calculated one from the Alexandria database"}, "values": {"magnetic_order": "antiferromagnetic", "kind_of_order_is_decided_in_this_method": true, "net_moment_μB_per_formula_unit": 0.0, "site_moments_μB": {"Zr": [0.09, -0.09, 0.03, -0.03], "Fe": [1.52, -1.52]}, "list_of_orders": [{"order": "the ground state's order (spins opposed in none of the Fe–Fe pairs at 3.96 Å and 2/3 at 6.68 Å)", "energy_meV_per_magnetic_atom": -4.6}, {"order": "parallel spins", "energy_meV_per_magnetic_atom": 0}, {"order": "spins opposed in all of the Fe–Fe pairs at 3.96 Å and 1/3 at 6.68 Å", "energy_meV_per_magnetic_atom": 1.0}, {"order": "spins opposed in all of the Fe–Fe pairs at 3.96 Å and 2/3 at 6.68 Å", "energy_meV_per_magnetic_atom": 2.9}]}, "ground_state": {"method": "r²SCAN", "program": "dft", "energy_above_hull_meV_per_atom": 41}, "notes_on_the_results": {"notes": ["By their coarse meshes of k-points, the list's energies can be several meV off.", "Spins are parallel out to 3.95 Å, and opposed in 2/3 of the Fe–Fe pairs at 6.69 Å and in 2/3 at 7.77 Å. The spins form alternating (100) layers, 5.8 Å apart.", "This is the lowest state found from ten collinear starts. The list's distances and energies, per Fe, are from rougher runs with fewer k-points, on the structure relaxed from parallel spins. With the two compared states relaxed and with the full k-points, this state lies 17.0 meV per Fe below parallel spins. The list leaves out further states, from +15.2 up."]}}